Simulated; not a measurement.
{"formula": "YOF", "space_group": "P4/nmm", "property": "point defect", "of": {"defect": "O on F's site"}, "method": {"name": "r²SCAN supercell at one k-point, searched from several starting structures in PBEsol, relaxed in VASP, given its energies by single points in our DFT code, corrected for its size, and set against HSE06's band edges", "program": "VASP 6.6.1 for the supercells' structures, with our DFT code for their energies, our DFT code for the band edges and the permittivity, and pydefect 0.10.1 for the correction", "known_error": "This sort of defect wasn't checked systematically, but donors' levels deeper than 0.1 eV were 0.4 eV from measured ones on average, and anion vacancies' 0.6 eV, and localised holes were up to 0.8 eV too deep; formation energies were 0.5 eV off for Schottky and Frenkel pairs, nearly all in halides, and a like calculation of neutral oxygen vacancies was 0.8 eV off. All those tests but the oxygen vacancies' had VASP's energies for the supercells, and not our DFT code's. The cells weren't relaxed again in our DFT code, which would usually change the energies only slightly. A capture's relaxation and emission peak are more sensitive to that."}, "notes": ["Charges from +1 to −1 were calculated, in a supercell of 60 atoms whose images lie 10.2 Å apart. There, at one mean-value k-point, away from Γ, VASP relaxed eight defect structures with PBEsol, and then, with r²SCAN, the best at each charge that the defect held. A relaxation stops, often at its first step in the second functional, once it is predicted to gain under 4 meV more in the first or 8 meV in the second, and that gain is counted. One that runs out of steps may have up to 50 meV left. The size correction (after Kumagai and Oba) uses a static permittivity of 9.2 to 15.8 by axis.", "The remaining notes are on the crystal's structure and ground state.", "A real form can lie above another if it is made at high pressure or temperature. DFT can also misrank two forms, as r²SCAN puts rutile above anatase, and hcp Co above bcc.", "The gap in r²SCAN is typically 20 to 30% too narrow, by our tests."], "caution": "Some of these results are doubtful; see the notes after them.", "structure": {"origin_choice": 2, "cell": {"a": 3.833, "c": 5.45}, "sites": [["Y", "2c", 0.25, 0.25, 0.2113], ["O", "2a", 0.75, 0.25, 0], ["F", "2b", 0.75, 0.25, 0.5]], "relaxed_in": "r²SCAN", "starting_structure": "a calculated one from the Materials Project"}, "values": {"host_band_gap_eV": 6.64, "stable_charges": null, "transition_levels": [{"charges": "0/-1", "above_valence_band_eV": 1.4, "below_conduction_band_eV": 5.23, "kind": "hole localised at the defect"}], "formation_energy_with_fermi_level_at_valence_band_top_eV": {"0": 1.07, "-1": 2.47}, "formation_energy_with_fermi_level_in_mid_gap_eV": -0.85, "growth_for_these_energies": {"favours_the_defect": "most", "chemical_potentials_from_elements_at_0_K_eV": {"O": -1.1, "F": -3.45}, "in_equilibrium_with": ["O₂ gas at 1000 K and 1 bar", "solid Y₂O₃ from the Materials Project"]}, "opposite_growth": {"chemical_potentials_from_elements_at_0_K_eV": {"O": -6.52, "F": -6.06}, "in_equilibrium_with": ["elemental Y", "solid Y₃O₂F₅ (structure by analogy)"], "adds_to_formation_energy_eV": 2.81}, "unpaired_electrons": {"0": 1, "-1": 0}, "capture_of_a_carrier": {"charge_before": 0, "captures": "electron", "zero_phonon_line_eV": 5.23, "relaxation_energy_eV": 1.45, "mean_phonon_energy_meV": 45, "huang_rhys_factor": 32.1, "classical_barrier_to_nonradiative_capture_eV": 2.46, "emission_peak_if_radiative_eV": 3.78, "emission_width_at_300_K_eV": 0.72}}, "ground_state": {"method": "r²SCAN", "program": "our DFT code", "energy_above_hull_meV_per_atom": 17, "magnetic_order": "none"}, "notes_on_the_results": {"notes": ["Aligned by the mean electrostatic potential, HSE06's valence-band top lies 0.73 eV below r²SCAN's, and its conduction-band bottom 0.34 eV above r²SCAN's, whose gap is 5.57 eV with the supercell's settings. Unless it is said below, a deep level stays put while those edges move, so its depth changes by that edge's shift.", "The formation energies and levels are from single points in our DFT code with r²SCAN, at the same k-point, on the structures that VASP relaxed: the perfect cell's and the defect's at charges of +1 and −1, and also as the trapped hole distorts it. The elements' energies are our DFT code's too, as the chemical potentials are. The structures, the spins, the orbitals that decide which states count and the relaxation that follows a capture are VASP's. So are r²SCAN's own gap and band edges above, and the energy by which the perfect crystal traps a carrier, which therefore compares only roughly with the energies here.", "At the level (0/−1) the hole is localised on a single O (one with 4 Y neighbours). Its energy is taken from the orbital that it empties, in the distorted cell with that orbital filled, since r²SCAN would spread it out, and moves with the valence-band top from r²SCAN to HSE06. It isn't known whether the defect can turn positive, since no starting structure put a second hole into the first one's distortion.", "At a charge of −1, it has 4 Y at 2.34 Å, 2 O at 2.79 Å and 4 F at 2.83 Å, where F had 4 Y at 2.48 Å, 4 F at 2.71 Å and 2 O at 2.73 Å. At a charge of 0 the defect has the localised hole. 65% of its orbital is on one O, with 17% in all on two more O nearby. The first O's 4 bonds to Y, of 2.34 Å, lengthen by 0.13 Å.", "At a charge of 0 the defect can capture an electron from the conduction-band bottom, which frees 5.23 eV. The atoms then move, by 3.2 amu^½ Å in mass-weighted distance, and give 1.45 eV to phonons, so the emission peaks at 3.78 eV. Of that relaxation, 0.47 eV is the correction for the cell's size, mostly for the ions' polarisation beyond it. The motion and its forces are only those within the cell. By the forces that set off that motion, the phonons' mean energy is 45 meV, and so the Huang–Rhys factor is 32. That makes the band 0.60 eV wide at half its height in the cold, and 0.72 eV at 300 K. The two states' parabolas cross 2.5 eV up, which is the classical barrier to capture without light. Any error in HSE06's gap passes into these energies. Stiff modes rule the phonons' mean energy, so the Huang–Rhys factor is a lower bound. The electron is taken from its band's edge, though by this method it first traps itself in this crystal, by perhaps 0.66 eV, which would lower the zero-phonon line by as much. In our tests in GaN, this method's emission peaks were 0.15 to 0.9 eV too low.", "By this method a hole also traps itself in the perfect crystal, by 0.90 eV, so no more than the rest of its depth binds it to the defect.", "F₂ and O₂ are taken as no richer than at 1000 K and 1 bar, and all else is at 0 K. With the Fermi level less than 4.17 eV below the conduction-band bottom its energy is below zero, so it would form until it had pushed the Fermi level back.", "Only the nearest neighbours are listed, so longer bonds may be left out. HSE06 often makes so wide a gap too narrow, by a few tenths of an eV or, in the widest, by over 2 eV, so levels may lie further from one edge or both than is given, and one just inside the true gap may be missed. The edges' error also passes into the formation energies of charged states, and of those with a shallow or localised carrier.", "At a charge of +1 this O may be lower if it bonds to a chalcogen atom of the host's, which the search didn't try at that charge. So the values that this is likeliest to change aren't given, and the others are for the structures that were found.", "The remaining notes are on the crystal's structure and ground state.", "The crystal lies 17 meV per atom above another structure of this formula, a measured one (COD 2106385) in space group R-3m."]}, "run_times": {"this_property": ["Our DFT code, r²SCAN single point, 5 runs: from 4 s (6 atoms, 108 k-points) to 34 s (60 atoms, 1 k-point) on 4 vCPUs, summing to 2.0 min.", "Our DFT code, HSE06 single point with band energies (6 atoms, 64 k-points, bands at 4 k-points): 15 s on 16 vCPUs (AMD EPYC).", "Our DFT code, r²SCAN single point with band energies, 2 runs (6 atoms, 216 k-points): 5 s (bands at 4 k-points) and 8 s (bands at 20 k-points) on 4 vCPUs.", "Our DFT code, r²SCAN DFPT Γ-point phonons, permittivity and Born charges with their ground state (6 atoms, 108 k-points, 108-point k-mesh for the density and further k-points of its own for the field's response): 17 s on 4 vCPUs (AMD EPYC).", "pydefect, finite-size charge corrections, 14 runs: 2 to 3 s each on 4 vCPUs, summing to 30 s.", "Its runs, timed or not, include those on the perfect crystal, and any on an element, but not those behind its hull of competing phases."]}}